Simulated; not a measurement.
{"formula": "Ba3InIr2O9", "space_group": "P6_3/mmc", "property": "electric field gradients and quadrupole couplings", "method": {"name": "r²SCAN", "program": "dft", "known_error": "These runs use the DFT code's usual PAW data, as the ground state did."}, "notes": ["The gradients are for atoms at rest. Vzz is the tensor's principal value of largest size. A coupling is the size of eQVzz/h, for the isotope's tabulated quadrupole moment Q (Stone, IAEA, INDC(NDS)-0833, 2021). A site's number counts its element's sites in the structure's order.", "Spin–orbit coupling is left out, which can move the gradients at and beside In and Ir. In our tests it moved some heavy elements' by next to nothing, and Bi's in Bi₂Se₃ by over half.", "The gradients are those of the magnetic state, whose order, uneven filling of the orbitals or slight distortion can give a site a gradient or an asymmetry that the structure's symmetry forbids. Where it makes a site's atoms differ, the largest is given. An NQR line leaves out the hyperfine field of that order, which would split it.", "The remaining notes are on the crystal's structure and ground state.", "Without a U, r²SCAN can turn an insulating oxide or halide with moments into a metal.", "r²SCAN can give a metal moments that are too large, or that the real one lacks, and can choose the wrong order."], "caution": "Some of these results are doubtful; see the notes after them.", "values": {"sites": {"Ba1": {"Vzz_1e21_V_per_m2": 3.05, "asymmetry": 0.0, "isotope": "137Ba", "quadrupole_coupling_size_MHz": 17.4, "highest_NQR_line_MHz": 8.7}, "Ba2": {"Vzz_1e21_V_per_m2": 3.91, "asymmetry": 0.0, "isotope": "137Ba", "quadrupole_coupling_size_MHz": 22.3, "highest_NQR_line_MHz": 11.2}, "In": {"Vzz_1e21_V_per_m2": 0.95, "asymmetry": 0.0, "isotope": "115In", "quadrupole_coupling_size_MHz": 17.7, "highest_NQR_line_MHz": 2.95}, "Ir": {"Vzz_1e21_V_per_m2": 32.2, "asymmetry": 0.0, "Vzz_axis": "along c", "isotope": "191Ir", "quadrupole_coupling_size_MHz": 634, "highest_NQR_line_MHz": 317}, "O1": {"Vzz_1e21_V_per_m2": -9.61, "asymmetry": 0.07, "isotope": "17O", "quadrupole_coupling_size_MHz": 5.95, "highest_NQR_line_MHz": 1.78}, "O2": {"Vzz_1e21_V_per_m2": 11.4, "asymmetry": 0.2, "isotope": "17O", "quadrupole_coupling_size_MHz": 7.08, "highest_NQR_line_MHz": 2.11}}}, "structure": {"cell": {"a": 5.827, "c": 14.366}, "sites": [["Ba", "2b", 0, 0, 0.25], ["Ba", "4f", "1/3", "2/3", 0.0876], ["In", "2a", 0, 0, 0], ["Ir", "4f", "1/3", "2/3", 0.6637], ["O", "6h", 0.5088, 0.0176, 0.25], ["O", "12k", 0.1736, 0.3472, 0.5845]], "relaxed_in": "r²SCAN", "starting_structure": "a calculated one from the Materials Project"}, "ground_state": {"method": "r²SCAN", "program": "dft", "energy_above_hull_meV_per_atom": 0, "magnetic_order": "antiferromagnetic", "kind_of_order_is_decided_in_this_method": false}, "notes_on_the_results": {"notes": ["By Löwdin's projections in the DFT code, Ir's d orbitals hold 6.94 electrons, and dxy + dx²−y² − (dxz + dyz)/2 − dz² is +0.41, with z along the axis of Vzz. These counts move charge from anions to cations, so they compare only between sites with like neighbours, and to about 0.03 electron. A positive imbalance makes Vzz more positive, but uneven p orbitals, which aren't counted, often outweigh it.", "The gradient at Ir is less sure than the known error says.", "At Ba1, Ba2, In, O1 and O2, a coarser mesh of k-points may change the gradient by up to a quarter, or by 0.04 × 10²¹ V/m² where it is small.", "The remaining notes are on the crystal's structure and ground state.", "The magnetic order is undecided, since the lowest states are too close to rank with confidence."]}, "run_times": {"this_property": ["r²SCAN single point with electric field gradients (30 atoms, 324 k-points, spin-polarised): 5.3 min on 4 vCPUs (Intel Xeon).", "r²SCAN single point with electric field gradients on a coarser k-mesh as a check (30 atoms, 147 k-points, spin-polarised): 2.0 min on 4 vCPUs (Intel Xeon).", "r²SCAN single point (30 atoms, 324 k-points, spin-polarised): 2.1 min on 16 vCPUs (Intel Xeon).", "Together these used 63 vCPU-minutes."]}}